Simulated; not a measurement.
{"formula": "NiPd4Cu", "space_group": "P4/mmm", "property": "Bader charges", "method": {"name": "r²SCAN, with Bader's analysis of the density", "program": "our DFT code", "known_error": "In our tests on over 100 crystals, our DFT code's and VASP's mean charges of an element differed by 0.01 e in the median, and by about 0.3 e at most, in perchlorates, where our DFT code's match a calculation with all the electrons."}, "notes": ["A Bader charge is not an oxidation state: in a salt it's usually smaller, and in an alloy it also counts how the atoms share the space.", "Our own script averages the atoms' charges, and gives any maximum of the density on a bond between two like atoms of a non-metal or metalloid to those atoms.", "Electrons between the atoms, as in an electride, count as an atom's unless the density has a maximum there.", "The remaining notes are on the crystal's structure and ground state.", "r²SCAN can give a metal moments that are too large, or that the real one lacks, and can choose the wrong order."], "caution": "The crystal's structure or ground state is in some doubt; see the notes after the results.", "values": {"mean_charges_e": {"Ni": 0.35, "Pd": -0.15, "Cu": 0.26}, "mean_basin_volumes_Å3": {"Ni": 10.5, "Pd": 15.2, "Cu": 11.0}}, "structure": {"cell": {"a": 2.746, "c": 10.915}, "sites": [["Ni", "1a", 0, 0, 0], ["Pd", "2g", 0, 0, 0.3396], ["Pd", "2h", 0.5, 0.5, 0.1548], ["Cu", "1d", 0.5, 0.5, 0.5]], "relaxed_in": "r²SCAN", "starting_structure": "a calculated one from the Alexandria database"}, "ground_state": {"method": "r²SCAN", "program": "our DFT code", "energy_above_hull_meV_per_atom": 2, "magnetic_order": "ferromagnetic", "kind_of_order_is_decided_in_this_method": false}, "notes_on_the_results": {"notes": ["The remaining notes are on the crystal's structure and ground state.", "The magnetic order is undecided, since the lowest states are too close to rank with confidence."]}, "run_times": {"this_property": ["Our DFT code, r²SCAN single point with Bader charges (6 atoms, 1,296 k-points, spin-polarised): 75 s on 4 vCPUs (AMD EPYC)."]}}